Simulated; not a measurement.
{"formula": "LaNi5", "space_group": "P6/mmm", "property": "relaxed structure and ground state", "method": {"name": "vdW-DF2", "program": "VASP 6.6.1", "in_general": "The crystal is relaxed with density functional theory in VASP, a plane-wave PAW code, using vdW-DF2, a nonlocal van der Waals functional, with spin. DFT starts from a learned potential's guess (PET-MAD or PET-OMat) where that lies near the starting structure, and from the starting structure too where the guess goes far. A few collinear magnetic orders are tried wherever a moment survives, and the relaxation keeps the starting symmetry unless such an order lowers it. All this is at 0 K, for perfectly ordered crystals, without zero-point energy, spin–orbit coupling or a Hubbard U. VASP gives the energies, forces and stresses, and our own optimiser moves the atoms and the cell, with the stress corrected for the finite cutoff.", "caveats": ["This functional's exchange is a GGA's, which makes a magnetic insulator's gap far too narrow, or closes it. In our test rev-vdW-DF2 gave NiCl₂ 1.0 eV, where HSE06 gave 4.2."]}, "notes": ["This functional's exchange is a GGA's, which makes a magnetic insulator's gap far too narrow, or closes it. In our test rev-vdW-DF2 gave NiCl₂ 1.0 eV, where HSE06 gave 4.2."], "structure": {"cell": {"a": 5.15, "c": 4.088}, "sites": [["La", "1a", 0, 0, 0], ["Ni", "2c", "1/3", "2/3", 0], ["Ni", "3g", 0.5, 0, 0.5]], "relaxed_in": "vdW-DF2", "starting_structure": "a measured one from the Crystallography Open Database", "before_relaxation": {"space_group": "P6/mmm", "cell": {"a": 5.013, "c": 3.987}, "sites": [["La", "1a", 0, 0, 0], ["Ni", "2c", "1/3", "2/3", 0], ["Ni", "3g", 0.5, 0, 0.5]]}}, "values": {"volume_Å3_per_atom": 15.65, "density_g_per_cm3": 7.65, "formation_energy_eV_per_atom": -0.363, "band_gap_eV": 0.0, "magnetic_order": "ferromagnetic", "net_spin_moment_μB_per_formula_unit": 1.44, "largest_atomic_spin_moment_μB": 0.37}, "measured": ["Measured at an unlisted temperature: a = 5.013 Å and c = 3.987 Å (Kisi et al., Journal of Alloys and Compounds, 1992; COD 1000025). The relaxed volume is 8.2% larger."], "notes_on_the_results": {"notes": ["Relaxed LaNi₅: space group P6/mmm, 6 atoms in the primitive cell, 15.65 Å³ per atom, 7.65 g/cm³", "Neighbours: La has 18 Ni (6 at 2.97 and 12 at 3.29 Å). Ni1 has 9 Ni (6 at 2.53 and 3 at 2.97 Å) and 3 La at 2.97 Å. Ni2 has 8 Ni (4 at 2.53 and 4 at 2.57 Å) and 4 La at 3.29 Å [icosahedron].", "Formation energy: −0.363 eV per atom, from double hcp La (space group P6_3/mmc) and ferromagnetic fcc Ni (space group Fm-3m).", "Magnetism: ferromagnetic, with a net moment of 1.44 μB per formula unit (μ₀M = 0.178 T). The moments within atomic spheres, whose radii are about 0.4 of each atom's shortest bond and so grow with it, are La −0.05, Ni1 0.29, Ni2 0.37 μB. DFT often gives a metal weak moments that the real one lacks, so these may not be real.", "This is the lowest state found from seven collinear starts. On the structure relaxed from parallel spins, rougher runs with fewer k-points give the states these energies in meV per Ni: parallel, 0; no moments, +7.1. With each relaxed and with the full k-points, the best other state lies 8.5 meV per Ni higher.", "Band gap (vdW-DF2): none, so it is a metal. The density of states at the Fermi level, averaged over about 0.1 eV, is 0.89 per eV per atom. Its spin polarisation is 53%, in favour of the minority spin."]}, "run_times": {"this_calculation": ["VASP, vdW-DF2 single point, 10 runs: from 94 s (6 atoms, 288 k-points, light settings) to 23 min (12 atoms, 144 k-points, spin-polarised, light settings) on 16 vCPUs, summing to 56 min.", "The learned potential PET-OMat, finite-difference Hessian to precondition DFT's relaxation, 3 runs (6 atoms): 12 to 14 s each on 4 vCPUs (AMD EPYC), summing to 39 s.", "VASP, vdW-DF2 relaxation, 3 runs (6 atoms, 3 steps): from 3.9 min (288 k-points) to 7.4 min (640 k-points) on 16 vCPUs, summing to 16 min.", "VASP, vdW-DF2 single point with band energies (6 atoms, 640 k-points, bands at 116 k-points, spin-polarised): 5.8 min on 16 vCPUs (AMD EPYC).", "Together these used 21 vCPU-hours."]}}